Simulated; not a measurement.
{"formula": "Y2Mg2Co", "space_group": "C2/c", "property": "relaxed structure and formation energy", "method": {"name": "r²SCAN", "program": "dft", "known_error": "On magnetic metals in our tests, it missed measured formation enthalpies by 0.08 eV per atom and volumes by 2% on average. Its competing phases and elements may have used any of our builds. Put on one zero, their energies agreed within 0.13 meV per atom in nine of ten, but about one magnetic run in fifty ended in another state."}, "notes": ["A learned potential took the relaxation's first steps, and DFT finished it. No distortion of lower symmetry was looked for, except any that an order of spins or orbitals brings, so the crystal may be unstable against one.", "The hull is built from a list of measured and predicted phases of these elements, in the same method. Most of those were relaxed by a learned potential and then loosely by DFT, which in a few left the potential's cell as it was.", "In our tests the cohesive energies of 22 transition metals missed by 0.4 eV per atom on average, and a compound carries its elements' errors in proportion.", "The states at the Fermi level are averaged over about 0.1 eV.", "The formation energy is relative to hcp Y (ferromagnetic in r²SCAN, unlike the real metal; the moments lower that metal by about 40 meV per Y atom), hcp Mg and ferromagnetic fcc Co (lower in r²SCAN than its usual form).", "Our list of phases has no other structure of this formula, so none was compared.", "r²SCAN puts the magnetic metals Cr, Fe and Co too low in energy beside many of their compounds, so one that has been made can seem unstable, most of all where that element is among its competing phases. In our tests, the formation energies of CoSb, Co₂P, Zr₂Co, HfCo₂, FeGe, FeSi and Cr₃Si lay about 0.1 to 0.2 eV per atom above measured ones, but those of Pt's alloys with Cr or Fe (CrPt₃, FePt, FePt₃ and Fe₃Pt) lay about as far below.", "r²SCAN can give a metal moments that are too large, or that the real one lacks, and can choose the wrong order."], "structure": {"cell": {"a": 7.901, "b": 12.982, "c": 5.942, "beta": 127.43}, "sites": [["Y", "8f", 0.1827, 0.1621, 0.1635], ["Mg", "8f", 0.1804, 0.4253, 0.2302], ["Co", "4e", 0, 0.0013, 0.25]], "relaxed_in": "r²SCAN", "before_relaxation": {"source": "a calculated one from the Alexandria database", "space_group": "C2/c", "cell": {"a": 8.144, "b": 12.973, "c": 5.758, "beta": 128.26}, "sites": [["Y", "8f", 0.1697, 0.1626, 0.1578], ["Mg", "8f", 0.1765, 0.4254, 0.2115], ["Co", "4e", 0, 0.0013, 0.25]]}}, "values": {"formation_energy_eV_per_atom": -0.008, "energy_above_hull_meV_per_atom": 111, "cohesive_energy_eV_per_atom": 3.29, "band_gap_eV": 0.0, "states_at_fermi_level_per_eV_per_atom": 0.65, "unenhanced_sommerfeld_coefficient_mJ_per_K2_per_mol_of_atoms": 1.54, "density_g_per_cm3": 3.92, "volume_Å3_per_atom": 24.2, "magnetic_order": "antiferromagnetic", "kind_of_order_is_decided_in_this_method": true, "net_moment_μB_per_formula_unit": 0.0, "dimensions_of_bonding": 3, "is_polar": false, "nearest_neighbours_Å": {"Mg–Co": 2.65, "Y–Co": 2.76}, "neighbours": {"Y": "2 Co at 2.76 and 2.88 Å (64° apart), 6 Mg at 3.19 to 3.46 Å and 2 Y at 3.55 and 3.60 Å", "Mg": "2 Co at 2.65 and 2.71 Å (67° apart), 2 Mg at 3.00 and 3.15 Å and 6 Y at 3.19 to 3.46 Å", "Co": "4 Mg (2 at 2.65 and 2 at 2.71 Å), 4 Y (2 at 2.76 and 2 at 2.88 Å) and 2 Co at 2.97 Å"}, "lowest_mixture_of_other_formulas": [{"formula": "YMg", "space_group": "Pm-3m", "share_of_atoms": 0.5, "formation_energy_eV_per_atom": -0.112, "structure_is_from": "the Materials Project"}, {"formula": "Y3Co8", "space_group": "Im-3m", "share_of_atoms": 0.275, "formation_energy_eV_per_atom": -0.14, "structure_is_by_analogy": true}, {"formula": "YMg2", "space_group": "P6_3/mmc", "share_of_atoms": 0.225, "formation_energy_eV_per_atom": -0.108, "structure_is_from": "the Materials Project"}], "energy_above_that_mixture_meV_per_atom": 111}, "run_times": {"relaxation_and_ground_state": ["The learned potential PET-OMat, first guess at the structure, which DFT may not use (10 atoms): 8 s on 4 vCPUs (Intel Xeon).", "r²SCAN single point, 2 runs (10 atoms): 21 s (45 k-points, spin-polarised) and 37 s (189 k-points, light settings) on 4 vCPUs (Intel Xeon).", "r²SCAN single point, 14 runs (spin-polarised): from 10 s (10 atoms, 189 k-points, light settings) to 83 s (20 atoms, 126 k-points, light settings) on 16 vCPUs, summing to 8.3 min.", "r²SCAN relaxation, 3 runs (10 atoms, 160 k-points, spin-polarised): from 27 s (3 steps) to 75 s (6 steps) on 16 vCPUs, summing to 2.2 min.", "r²SCAN single point with band energies (10 atoms, 441 k-points, bands at 283 k-points, spin-polarised): 2.0 min on 16 vCPUs (Intel Xeon).", "Together these used 3.4 vCPU-hours."]}}